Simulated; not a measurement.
{"formula": "GaAl4Sb5", "space_group": "Imm2", "property": "surface energy and band edges", "of": {"face": "(0 1 1)", "terminations": ["half a plane of Sb, with Al at 0.88 Å, Sb at 1.17 Å, Al at 2.07 Å, Sb at 2.37 Å, Al at 3.25 Å, Sb at 3.55 Å and Al at 4.43 Å beneath it as cut", "half a plane of Sb, with Ga at 0.30 Å beneath it as cut"]}, "method": {"name": "r²SCAN+rVV10 on a slab, with HSE06 for the band edges that are marked so", "program": "dft", "known_error": "We haven't tested such a face's values against measurement."}, "notes": ["The surface stress is rough: in our test on one face of a metal, it went from 0.8 to 1.9 N/m with the mesh and the thickness.", "The cut leaves half of one plane on each side, and a face that ends in a whole plane can have very different values.", "The cut breaks 6.1 Al–Sb (2.66 to 2.67 Å) and 4.1 Ga–Sb (2.65 Å) bonds per nm², for the two new faces together.", "The slab's two sides differ, so its energy and stress are their means, and any pair of numbers is in the order of the terminations.", "The slab is bare and stoichiometric. A learned potential (PET-OMat) chose its cut and starting positions, from which r²SCAN+rVV10 relaxed it, with its middle held. A reconstruction may have been missed.", "The remaining notes are on the crystal's structure and ground state.", "The gap in r²SCAN+rVV10 is typically 20 to 30% too narrow, by our tests.", "With spin–orbit coupling a gap in r²SCAN+rVV10 is usually too narrow, so it needn't be nearer the real one than the gap without."], "caution": "Some of these results are doubtful; see the notes after them.", "values": {"mean_surface_energy_J_per_m2": 0.98, "ionisation_energy_eV": null, "electron_affinity_eV": null, "mean_tensile_surface_stress_averaged_over_directions_N_per_m": 0.6, "outer_atoms_move_out_from_slab_middle_A": [{"Sb": -0.04}, {"Sb": 0.12}]}, "structure": {"cell": {"a": 4.35, "b": 21.729, "c": 6.142}, "sites": [["Ga", "2a", 0, 0, 0], ["Al", "4d", 0, 0.1996, 0.0005], ["Al", "4d", 0, 0.4004, 0.0001], ["Sb", "2b", 0, 0.5, 0.7476], ["Sb", "4d", 0, 0.0994, 0.7503], ["Sb", "4d", 0, 0.2999, 0.7506]], "relaxed_in": "r²SCAN+rVV10", "starting_structure": "a calculated one from the Materials Project", "slab": {"atoms": 80, "thickness_A": 23.6, "surface_cell": {"a": 8.7, "b": 11.5, "gamma": 79.1}}}, "ground_state": {"method": "r²SCAN+rVV10", "program": "dft", "energy_above_hull_meV_per_atom": 1, "magnetic_order": "none"}, "notes_on_the_results": {"notes": ["Once relaxed, the slab seems to have an electric field inside, which tilts its levels from one face to the other. So its levels are unreliable, and aren't given as values.", "Relaxing forms new Ga–Ga bonds of 2.49 Å.", "It moves Al atoms by up to 2.8 Å, so the values are of a face that has rearranged, and may no longer end as it was cut.", "The slab has next to no gap, because its faces have states of their own or charge passes between them. Moments or a larger reconstruction could open a gap and lower the energy.", "The values leave out spin–orbit coupling, which takes the crystal's gap from 1.28 to 1.06 eV, and can move both band edges.", "Another cut of this face gives 0.99 J/m², as the mean of its two sides.", "Another cut of this face, which the learned potential puts about as low or lower, wasn't calculated to the end or failed a check."]}, "run_times": {"this_property": ["The learned potential PET-OMat, first guess at the structure, which DFT may not use (10 atoms): 8 s on 4 vCPUs (Intel Xeon).", "The learned potential PET-OMat, screening and relaxations of candidate slabs, 3 runs (at most 128 atoms): from 67 s (1 face) to 3.6 min (14 faces) on 16 vCPUs, summing to 6.5 min.", "r²SCAN+rVV10 single point (20 atoms, 20 k-points, cell with vacuum): 13 s on 16 vCPUs (AMD EPYC).", "r²SCAN+rVV10 single point, 6 runs: from 10 s (10 atoms, 60 k-points) to 61 s (20 atoms, 35 k-points, cell with vacuum) on 4 vCPUs, summing to 2.5 min.", "r²SCAN+rVV10 relaxation in a fixed cell, 3 runs (cell with vacuum, 4 steps): from 22 s (10 atoms, 12 k-points) to 67 s (20 atoms, 24 k-points) on 4 vCPUs (Intel Xeon 6975P-C), summing to 1.9 min.", "r²SCAN+rVV10 single point with band energies, 2 runs: 14 s (10 atoms, 64 k-points, bands at 1 k-point) and 82 s (20 atoms, 35 k-points, bands at 26 k-points, cell with vacuum) on 4 vCPUs (Intel Xeon 6975P-C).", "r²SCAN+rVV10 single point with band energies, 3 runs (cell with vacuum): from 33 s (20 atoms, 35 k-points, bands at 26 k-points) to 17 min (80 atoms, 35 k-points, bands at 17 k-points) on 16 vCPUs (Intel Xeon), summing to 24 min.", "HSE06 single point with band energies (10 atoms, 64 k-points, bands at 5 k-points): 39 s on 16 vCPUs (AMD EPYC).", "r²SCAN+rVV10 single point, 4 runs (10 atoms): from 12 s (12 k-points, cell with vacuum) to 64 s (120 k-points) on 4 vCPUs (Intel Xeon), summing to 1.9 min.", "r²SCAN+rVV10 single point, 25 runs: from 15 s (20 atoms, 30 k-points) to 8.6 min (80 atoms, 35 k-points, cell with vacuum) on 16 vCPUs (Intel Xeon), summing to 74 min.", "HSE06 single point, 6 runs (cell with vacuum): from 14 s (10 atoms, 12 k-points) to 22 min (60 atoms, 6 k-points) on 16 vCPUs (Intel Xeon), summing to 39 min.", "r²SCAN+rVV10 relaxation in a fixed cell, 12 runs (cell with vacuum): from 24 s (20 atoms, 24 k-points, 5 steps) to 38 min (80 atoms, 20 k-points, 20 steps) on 16 vCPUs (Intel Xeon), summing to 85 min.", "r²SCAN+rVV10 single point with band energies (10 atoms, 25 k-points, bands at 1 k-point): 6 s on 4 vCPUs (Intel Xeon 6975P-C).", "Together these used 62 vCPU-hours.", "These runs were for 7 cuts of its faces together."]}}